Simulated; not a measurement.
{"title": "The residual resistivity of MoSi2 (C11b) with P on sites of Si, 5.8 for each 100 of all its sites, which is 9% of its Si sites", "composition, at.%": {"Mo": 33.3, "Si": 60.8, "P": 5.8}, "the perfect crystal": "MoSi2 (C11b), I4/mmm (139)", "series": ["The residual resistivity of MoSi2 (C11b) with P on sites of Si", "The residual resistivity of MoSi2 (C11b) with defects, about 6 for each 100 of all the crystal's sites", "The residual resistivity of silicides with P on sites of Si, about 6 for each 100 of all the crystal's sites"], "method": "The Kubo–Greenwood formula, summed by our own script on the levels and velocities of plane-wave PAW DFT in VASP 6.6.1, in r²SCAN, PBEsol and LDA, all on structures that PBEsol relaxed at 400 eV on 2×2×2 k-points. Each method has one self-consistent run on each cell, on 8 other inequivalent k-points, at 400 eV, with a Gaussian smearing of 0.1 eV and the PBE PAW datasets Si, P and Mo. The runs have no spin, and no moments were tried. A periodic cell conducts perfectly by itself, so each one's conductivity, as a mean over directions, was summed with an added scattering rate η of 0.1 to 0.5 eV (a Lorentzian's half width), and fitted to 1/(ρ + aη) + cη. The result is the cells' mean ρ, and the extrapolation is our own. The atoms are at rest, so it leaves out phonons, as well as grain boundaries, surfaces, spin–orbit coupling and localisation beyond the cell.", "structures found by": "Three supercells of different shapes each had 63 Mo and 126 Si sites. In each, 11 random Si atoms were replaced by P. Each cell was shaken and relaxed on the learned potential PET-MAD, and PBEsol then relaxed its atoms and its cell. The disorder is frozen in, and wasn't annealed. We didn't calculate whether the crystal would hold so much, or would hold it in this form, so a real film may instead have other defects, clusters or a second phase.", "our tests": "We compared about 680 of our results with about 3 defects for each 100 sites, in PBEsol, with the dilute limit by another method and program, which they needn't match exactly. In hosts with ample carriers, about 530 defects with no spin gave a median of 0.99 times that limit, with four fifths between 0.78 and 1.22 times, and all between 0.3 and 2.5. Another 70 weak scatterers, whose limit is under 5 µΩ·cm, gave 0.8 to 2.3 times, and 34 that were run with spin 0.2 to 1.9. In semimetals and other hosts with few carriers, 46 gave 0.1 to 3.3 times. That leaves out the cases that we call unresolved and ten whose guests lay in another place, and no larger amount was compared. The functionals share these errors, so their spread is no bound on them.", "lab check": "This method narrowly passed its lab check on crystals. r²SCAN (or PBEsol, for three with moments) was off by a factor of 1.32 on average, where our limit for passing is 1.35, against the measured residual resistivities of 21 crystals with 2 to 26% of vacancies or solutes. It gave 0.6 to 1.3 times the measured value, but 3.5 times for one nitride whose perfect crystal is unstable. It put in the right order all ten pairs that differ only in amount, and whose measured values differ by over 20%. None had interstitials or exchanged atoms, and none was of NiAl, TiN, Ru, Mo, Rh or Ir.", "doubts": ["Some of these results are doubtful; see the notes after them."], "results": {"r²SCAN": {"the residual resistivity, in µΩ·cm": 47.2, "the same from each cell alone, µΩ·cm": [65.4, 40.5, 35.7], "the same from η of 0.2 to 0.6 eV, µΩ·cm": 65.1, "the same for the perfect crystal, which should give zero, µΩ·cm": 3.7, "states at the Fermi level, per eV and atom": 0.15, "the perfect crystal's states there": 0.068}, "PBEsol": {"the residual resistivity, in µΩ·cm": 39.4, "the same from each cell alone, µΩ·cm": [49.2, 43.1, 25.8], "the same from η of 0.2 to 0.6 eV, µΩ·cm": 53.8, "the same for the perfect crystal, which should give zero, µΩ·cm": 3.2, "states at the Fermi level, per eV and atom": 0.18, "the perfect crystal's states there": 0.081}, "LDA": {"the residual resistivity, in µΩ·cm": 38.1, "the same from each cell alone, µΩ·cm": [48.9, 41.0, 24.5], "the same from η of 0.2 to 0.6 eV, µΩ·cm": 51.8, "the same for the perfect crystal, which should give zero, µΩ·cm": 3.1, "states at the Fermi level, per eV and atom": 0.18, "the perfect crystal's states there": 0.082}}, "the methods' range, as % of their mean": 22, "the resistivity over the number of defects for each 100 of all the sites, µΩ·cm": {"r²SCAN": 8.1, "PBEsol": 6.8, "LDA": 6.5}, "each element's rough share of the states at the Fermi level within the atoms' spheres, in r²SCAN, %": {"Mo": 70, "Si": 24, "P": 5}, "the relaxed cells, in PBEsol": {"density, g/cm³": 6.38, "the perfect crystal's density, g/cm³": 6.35, "swelling over the perfect crystal with as many sites, % by volume (unsure by 0.5 points or more)": -0.2, "the largest principal strain of any cell against the perfect crystal, at equal volumes, % (unsure by up to 2 points)": 0.1, "rms move of the atoms from their sites, Å": 0.02, "shortest and typical distance from an atom of the first element to the nearest of the second, Å": {"P–P": [2.64, 3.04], "P–Mo": [2.52, 2.55], "P–Si": [2.57, 2.6], "Mo–Mo": [3.1, 3.17], "Mo–Si": [2.56, 2.59], "Si–Si": [2.56, 2.58]}}, "the first cell": {"vectors, Å": [[-11.164, 4.784, 3.906], [6.378, 9.563, 7.812], [1.594, 7.971, -11.72]], "atoms, Å": [["Si", 1.6, 7.97, -9.11], ["Si", 1.58, 7.99, -6.53], ["Si", -1.59, 11.17, -9.1], ["Si", -1.57, 11.16, -6.54], ["Si", -1.6, 4.75, -1.28], ["Si", -1.6, 4.79, 1.29], ["Si", -0.01, 6.38, -5.24], ["Si", 1.59, 11.16, -9.11], ["Si", 1.59, 11.16, -6.53], ["Si", 1.6, 4.77, -1.28], ["Si", 1.59, 4.78, 1.29], ["Si", -6.39, 12.75, -5.2], ["Si", -6.37, 12.77, -2.63], ["Si", -6.38, 6.37, 2.62], ["Si", -6.39, 6.39, 5.19], ["Si", -4.8, 7.98, -1.29], ["Si", -4.79, 7.97, 1.29], ["Si", -3.2, 9.59, -2.58], ["Si", -3.19, 12.75, -2.58], ["Si", -3.2, 6.37, 2.61], ["Si", -3.18, 6.39, 5.19], ["Si", -1.6, 7.96, 1.33], ["Si", 0.01, 9.56, -5.2], ["Si", 0.01, 9.58, -2.62], ["Si", 0.01, 12.75, -5.2], ["Si", 0.0, 12.76, -2.62], ["Si", 0.0, 6.37, 2.61], ["Si", 0.0, 6.38, 5.2], ["Si", 1.62, 7.99, -1.29], ["Si", 1.59, 7.96, 1.29], ["Si", 3.19, 9.58, -5.2], ["Si", 3.19, 9.56, -2.62], ["Si", 3.18, 12.75, -5.21], ["Si", 3.19, 12.76, -2.62], ["Si", 3.19, 6.37, 2.62], ["Si", 3.17, 6.39, 5.19], ["Si", -7.96, 11.16, 1.34], ["Si", -6.38, 15.94, -5.19], ["Si", -6.39, 15.93, -2.62], ["Si", -6.38, 9.56, 2.62], ["Si", -6.38, 9.57, 5.21], ["Si", -4.78, 11.16, -1.29], ["Si", -4.79, 11.16, 1.3], ["Si", -4.79, 7.99, 6.52], ["Si", -3.18, 15.93, -2.63], ["Si", -3.2, 9.57, 2.62], ["Si", -3.19, 9.57, 5.2], ["Si", -1.59, 11.17, -1.29], ["Si", -1.61, 11.16, 1.3], ["Si", 0.0, 15.94, -5.19], ["Si", 0.0, 15.94, -2.62], ["Si", -0.01, 9.56, 2.62], ["Si", 0.0, 9.56, 5.19], ["Si", 1.6, 11.16, -1.33], ["Si", 3.19, 15.94, -5.2], ["Si", 3.19, 15.93, -2.62], ["Si", 3.2, 9.54, 2.62], ["Si", 3.19, 9.57, 5.19], ["Si", 4.78, 11.16, -1.29], ["Si", 4.81, 11.14, 1.29], ["Si", 4.78, 7.98, 6.52], ["Si", 6.38, 15.94, -2.62], ["Si", -6.38, 12.76, 2.62], ["Si", -6.38, 12.75, 5.2], ["Si", -4.79, 14.34, -1.29], ["Si", -4.79, 14.35, 1.29], ["Si", -4.79, 17.53, 1.33], ["Si", -4.79, 11.16, 6.52], ["Si", -4.77, 11.17, 9.1], ["Si", -3.19, 12.75, 2.62], ["Si", -3.19, 12.75, 5.2], ["Si", -1.6, 14.35, -1.29], ["Si", -1.6, 14.35, 1.29], ["Si", -1.59, 17.53, -1.3], ["Si", -1.6, 17.53, 1.29], ["Si", -1.6, 11.16, 6.52], ["Si", -1.61, 11.16, 9.11], ["Si", -0.03, 12.77, 2.61], ["Si", 0.0, 12.75, 5.19], ["Si", 1.59, 14.34, -1.29], ["Si", 1.57, 14.37, 1.29], ["Si", 1.58, 17.52, -1.29], ["Si", 1.57, 17.53, 1.28], ["Si", 1.59, 11.15, 6.47], ["Si", 3.19, 12.74, 5.24], ["Si", 4.78, 14.34, -1.29], ["Si", 4.79, 14.35, 1.28], ["Si", 4.79, 17.53, -1.29], ["Si", -1.58, 7.97, -6.53], ["Si", 4.79, 11.15, 6.53], ["Si", -1.58, 1.59, 1.3], ["Si", 6.38, 12.75, 2.61], ["Si", 0.0, 3.18, -2.61], ["Si", -4.78, 14.35, 6.53], ["Si", -4.78, 14.35, 9.1], ["Si", -3.19, 15.94, 2.62], ["Si", -3.21, 15.92, 5.19], ["Si", -1.6, 20.72, -1.29], ["Si", -7.98, 11.16, -6.52], ["Si", -1.59, 14.33, 6.52], ["Si", -7.97, 4.78, 1.29], ["Si", -0.01, 15.94, 2.62], ["Si", 0.0, 15.92, 5.19], ["Si", -4.8, 11.17, -9.1], ["Si", -4.81, 11.16, -6.54], ["Si", -4.8, 4.77, -1.28], ["Si", -4.78, 4.8, 1.3], ["Si", -3.18, 6.38, -5.25], ["Si", -3.18, 19.13, 2.62], ["Si", -9.59, 9.56, -2.63], ["Si", -9.57, 6.38, 2.62], ["Si", -9.57, 6.38, 5.2], ["Si", -7.98, 7.97, 1.33], ["Si", -6.4, 9.56, -5.2], ["Si", -6.35, 9.57, -2.63], ["P", 0.03, 6.35, -2.65], ["P", -3.19, 9.56, -5.19], ["P", -3.19, 12.76, -5.18], ["P", -1.6, 8.01, -1.24], ["P", -7.97, 11.17, -1.28], ["P", 1.57, 11.14, 1.25], ["P", -4.79, 17.54, -1.27], ["P", 1.59, 11.16, 9.08], ["P", 3.21, 12.77, 2.65], ["P", -3.21, 6.36, -2.65], ["P", -7.97, 7.96, -1.28], ["Mo", 0.0, 0.0, 0.0], ["Mo", -3.21, 3.18, 0.02], ["Mo", -1.61, 4.8, -3.9], ["Mo", 0.01, 6.38, -7.82], ["Mo", 0.0, 3.19, 0.0], ["Mo", -9.56, 9.59, -0.01], ["Mo", -6.38, 12.76, -7.81], ["Mo", -6.39, 6.4, -0.02], ["Mo", -4.74, 7.97, -3.9], ["Mo", -3.19, 9.56, -7.81], ["Mo", -3.19, 12.75, -7.79], ["Mo", -3.17, 6.4, -0.05], ["Mo", -1.61, 7.95, -3.87], ["Mo", -0.01, 9.56, -7.82], ["Mo", -1.6, 4.79, 3.9], ["Mo", -0.03, 6.4, -0.05], ["Mo", 1.59, 7.93, -3.9], ["Mo", -7.98, 14.34, -3.9], ["Mo", 1.6, 4.79, 3.91], ["Mo", 3.18, 6.38, 0.0], ["Mo", -7.97, 11.16, -3.88], ["Mo", -7.98, 7.97, 3.91], ["Mo", -6.42, 9.57, -0.03], ["Mo", -4.75, 11.15, -3.93], ["Mo", -4.79, 7.96, 3.91], ["Mo", -3.18, 9.55, -0.01], ["Mo", -1.63, 11.15, -3.93], ["Mo", -1.59, 7.97, 3.91], ["Mo", 0.0, 9.56, -0.01], ["Mo", 1.59, 11.15, -3.91], ["Mo", 1.59, 7.98, 3.9], ["Mo", 3.17, 9.59, 0.02], ["Mo", -6.37, 15.96, -0.01], ["Mo", -6.38, 12.76, 7.82], ["Mo", -6.41, 12.73, -0.02], ["Mo", -4.76, 14.32, -3.92], ["Mo", -4.78, 17.53, -3.88], ["Mo", -4.79, 11.16, 3.91], ["Mo", -3.2, 12.75, 0.01], ["Mo", -1.61, 14.32, -3.92], ["Mo", -1.6, 17.53, -3.9], ["Mo", -1.59, 11.16, 3.9], ["Mo", 0.02, 12.73, 0.01], ["Mo", 1.59, 14.34, -3.91], ["Mo", 0.02, 9.58, 7.83], ["Mo", 1.62, 11.19, 3.85], ["Mo", 3.17, 12.73, 0.04], ["Mo", 4.8, 14.33, -3.92], ["Mo", 3.17, 9.58, 7.82], ["Mo", 4.77, 11.18, 3.89], ["Mo", 6.38, 12.75, 0.01], ["Mo", -4.79, 14.34, 3.9], ["Mo", -3.21, 15.96, -0.02], ["Mo", -3.19, 12.76, 7.81], ["Mo", -1.59, 14.35, 3.91], ["Mo", -0.01, 15.93, 0.0], ["Mo", 0.02, 12.74, 7.83], ["Mo", 1.64, 14.35, 3.9], ["Mo", 3.19, 15.94, 0.0], ["Mo", -3.21, 19.11, -0.01], ["Mo", -3.17, 15.97, 7.8], ["Mo", -1.59, 17.54, 3.93], ["Mo", 0.0, 19.12, 0.0]]}, "notes_on_the_results": {"doubts": ["In r²SCAN, PBEsol and LDA the cells differ so much that the value is over 15% unsure.", "In r²SCAN, PBEsol and LDA a higher range of η moves the value by over 20%.", "In r²SCAN the cells have so few levels near the Fermi level that the extrapolation is doubtful.", "The perfect crystal has few or slow carriers, which so few k-points sample poorly, so with few or weak defects the value may be off severalfold."]}, "run_times": ["relaxations with the learned potential PET-MAD, and not DFT, 4 runs (189 atoms): 18 to 90 s each on 4 vCPUs (AMD EPYC, Intel Xeon).", "PBEsol relaxation, in VASP, 4 runs (189 atoms): 218 to 790 s each on 32 vCPUs (AMD EPYC).", "r²SCAN single point with optical matrix elements, in VASP, 6 runs (189 atoms): 730 to 2,305 s each on 32 vCPUs (AMD EPYC, Intel Xeon).", "PBEsol single point with optical matrix elements, in VASP, 6 runs (189 atoms): 649 to 1,752 s each on 32 vCPUs (AMD EPYC).", "LDA single point with optical matrix elements, in VASP, 6 runs (189 atoms): 639 to 1,376 s each on 32 vCPUs (AMD EPYC, Intel Xeon)."]}